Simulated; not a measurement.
{"formula": "C2H7N7", "space_group": "Pnma", "property": "refractive index and optical absorption", "method": {"name": "r²SCAN+rVV10 by independent particles, moved to HSE06's gap, without excitons, local fields, phonons or spin–orbit coupling", "program": "dft", "known_error": "In our tests on three crystals of molecules or rare-gas atoms the refractive index was 6 to 9% too high, partly because their relaxed cells are denser than the measured ones."}, "notes": ["Local fields, which are strong in a molecule or a molecular ion, would lower the index most along its bonds, and can halve the birefringence.", "The onsets rest on HSE06's gap, which is too narrow in such crystals, and leave out excitons, which lower a real edge and so take back much of that error, or reverse it. In our two tests, that gap lay 0.3 and 0.4 eV above the measured edge of absorption.", "Coordinates of k are in the reciprocal axes of the conventional cell.", "The remaining notes are on the crystal's structure and ground state.", "In a crystal of molecules, the gap in r²SCAN+rVV10 was typically 35 to 45% narrower than by G₀W₀ in our tests."], "structure": {"cell": {"a": 13.314, "b": 6.168, "c": 7.444}, "sites": [["C", "4c", 0.0141, 0.25, 0.1562], ["C", "4c", 0.0879, 0.25, 0.3066], ["H", "4c", 0.0514, 0.25, 0.0263], ["H", "4c", 0.1021, 0.25, 0.5791], ["H", "4c", 0.2077, 0.25, 0.1401], ["H", "4c", 0.2359, 0.25, 0.3731], ["H", "4c", 0.4783, 0.25, 0.0039], ["H", "8d", 0.0338, 0.6068, 0.8344], ["N", "4c", 0.0539, 0.25, 0.4722], ["N", "4c", 0.1846, 0.25, 0.2711], ["N", "4c", 0.2186, 0.25, 0.7319], ["N", "4c", 0.2542, 0.25, 0.8966], ["N", "4c", 0.2954, 0.25, 0.62], ["N", "4c", 0.3527, 0.25, 0.8862], ["N", "4c", 0.3786, 0.25, 0.7152]], "relaxed_in": "r²SCAN+rVV10", "starting_structure": "a measured one from the Crystallography Open Database"}, "values": {"refractive_index_at_long_wavelengths": 1.6, "electronic_permittivity": 2.56, "refractive_index_at_589_nm": 1.62, "refractive_index_at_589_nm_by_polarisation": {"along a": 1.71, "along b": 1.44, "along c": 1.7}, "birefringence_at_long_wavelengths": 0.257, "birefringence_at_589_nm": 0.271, "abbe_number": 48, "onset_of_direct_absorption_at_1_per_μm_eV": 6.34, "onset_above_band_gap_eV": 0.0, "onset_of_direct_absorption_at_10_per_μm_eV": 6.44, "direct_absorption_at_589_nm_per_μm": 0, "efficiency_of_an_ideal_solar_cell_0.5_μm_thick_by_direct_absorption_percent": 0.0}, "ground_state": {"method": "r²SCAN+rVV10", "program": "dft", "energy_above_hull_meV_per_atom": 190, "magnetic_order": "none"}, "notes_on_the_results": {"notes": ["Every transition is moved up by 1.17 eV, which makes the least direct gap 6.34 eV, as in HSE06. That is also its band gap.", "The transition across r²SCAN+rVV10's least direct gap, at the zone-boundary point k = (0, 0, 0.5), is weak: its Kane energy 2|p|²/m is 0.45 eV, as a mean over polarisations (0.50 along a, 0.00 along b and 0.84 along c). Several states lie at each end, and the Kane energy is summed over those at one end. The first transition at that point whose mean Kane energy is 1 eV or more lies 0.51 eV higher.", "Some polarisation reaches 1 per μm at 6.34 eV, and at 6.65 eV all of them do, a spread of 0.31 eV. By axis, it is first reached at 6.34 eV along a, 6.65 eV along b and 6.34 eV along c.", "Up to 13 eV, the mean ε₂, smoothed by 0.1 eV, has peaks of 1.6 at 7.1 eV, 5.8 at 8.3 eV, 1.3 at 9.7 eV and 0.96 at 10.5 eV.", "The remaining notes are on the crystal's structure and ground state.", "Its volume ends 9% smaller and its cell's b ends 7% shorter than in the measured structure from which it began. The calculation leaves out thermal and zero-point expansion."]}, "run_times": {"this_property": ["HSE06 single point with band energies (64 atoms, 8 k-points, bands at 4 k-points): 26 s on 16 vCPUs (AMD EPYC).", "r²SCAN+rVV10 single point with independent-particle optics (64 atoms, 36 k-points, 18-point k-mesh for the optics, 251 bands, k·p interpolation between the k-points): 26 s on 16 vCPUs (AMD EPYC).", "r²SCAN+rVV10 single point with independent-particle optics (64 atoms, 36 k-points, 1 k-point for the optics, 103 empty bands): 31 s on 16 vCPUs (AMD EPYC).", "Together these used 22 vCPU-minutes."]}}